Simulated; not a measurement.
{"material": "amorphous In₁₄Te₈₆", "nominal_atomic_percent": {"In": 14.0, "Te": 86.0}, "how_its_cells_were_made": "A learned potential (a NEP) cooled 6 melts of about 100 atoms (starting temperature 1200 K) at 0.7 K/ps, under 0.3 GPa, and another, PET-MAD, annealed them. VASP, in r²SCAN+rVV10 without spin, then relaxed each glass's atoms and volume at 0 K. The melts were cooled under a load, which was chosen to bring six trial glasses near their measured densities. So fast a quench leaves more disorder than a real glass has, and the composition may really crystallise or unmix.", "cell": "Number 3 of 6. One cell's values scatter about the glass's.", "atoms_in_the_cell": {"In": 14, "Te": 86}, "structure": {"method": "A learned potential's quench, last relaxed in r²SCAN+rVV10 by our DFT code.", "cubic_cell_side_angstrom": 15.366, "positions_angstrom": {"In": [[6.25, 13.14, 4.27], [9.07, 5.94, 11.74], [4.68, 13.17, 0.45], [6.56, 4.17, 5.87], [12.01, 11.12, 8.34], [7.7, 0.13, 13.69], [5.24, 14.72, 11.16], [6.65, 3.25, 11.1], [3.88, 8.74, 6.43], [14.68, 8.5, 6.02], [9.33, 1.84, 3.09], [4.38, 8.05, 0.44], [7.48, 10.91, 8.26], [11.55, 13.5, 1.57]], "Te": [[6.61, 0.27, 7.53], [9.32, 3.14, 5.66], [1.14, 9.06, 9.41], [12.18, 0.35, 5.53], [14.01, 7.52, 8.5], [14.88, 7.96, 0.06], [10.14, 14.56, 3.78], [6.95, 1.24, 1.66], [13.82, 4.23, 5.31], [8.76, 12.89, 14.06], [2.9, 13.34, 8.15], [3.37, 5.17, 8.69], [4.63, 11.13, 2.76], [11.61, 6.9, 12.21], [11.7, 2.28, 11.5], [5.3, 8.9, 8.93], [9.82, 1.9, 14.16], [14.13, 13.64, 2.78], [14.08, 1.42, 7.68], [1.53, 14.98, 6.26], [11.64, 14.42, 14.32], [1.42, 10.49, 2.15], [3.21, 0.9, 10.07], [8.38, 4.68, 9.33], [3.87, 3.14, 11.63], [6.45, 4.63, 3.05], [9.71, 0.69, 7.01], [6.22, 11.13, 14.06], [10.69, 8.9, 0.39], [13.29, 1.15, 15.19], [11.84, 6.02, 7.23], [0.14, 3.95, 1.16], [14.36, 5.35, 14.19], [6.29, 8.37, 4.83], [14.34, 2.45, 12.59], [3.64, 10.88, 10.15], [9.45, 13.0, 11.14], [15.0, 4.58, 10.54], [2.46, 2.22, 5.64], [5.16, 2.72, 7.88], [0.45, 15.32, 0.76], [10.45, 5.69, 3.45], [7.48, 8.1, 12.52], [5.06, 12.17, 6.79], [2.18, 12.74, 3.88], [1.79, 2.31, 15.02], [0.48, 8.32, 12.0], [10.27, 8.12, 6.12], [9.79, 9.06, 9.01], [1.11, 3.44, 8.29], [10.28, 11.02, 2.15], [14.91, 12.52, 11.96], [11.56, 5.31, 14.57], [12.25, 10.03, 5.53], [14.32, 14.39, 9.91], [9.67, 12.91, 8.17], [3.06, 14.87, 2.25], [0.19, 2.39, 3.96], [3.52, 9.72, 13.62], [2.07, 11.95, 14.69], [12.49, 3.28, 8.98], [3.2, 6.02, 6.05], [6.65, 9.71, 1.17], [4.62, 5.57, 14.56], [1.52, 10.25, 6.2], [11.4, 3.49, 2.0], [7.39, 13.84, 1.66], [2.27, 13.41, 12.24], [13.1, 7.54, 2.1], [7.34, 6.62, 7.22], [1.67, 5.82, 12.27], [14.02, 10.9, 2.3], [4.89, 0.06, 13.95], [12.86, 10.57, 11.15], [7.77, 0.65, 10.81], [5.89, 0.53, 4.91], [3.77, 4.68, 2.36], [8.0, 4.04, 13.68], [6.19, 12.06, 10.88], [14.32, 12.71, 7.77], [8.94, 7.11, 1.64], [7.86, 10.63, 5.32], [10.12, 10.25, 11.66], [4.98, 6.98, 12.12], [15.01, 6.42, 4.06], [3.01, 7.32, 2.77]]}}, "density": {"method": "The volume that VASP's r²SCAN+rVV10 gave after the learned potential's quench.", "known_error": "It was about 4% under the measured density in 32 chalcogenide glasses and films.", "g_per_cm3": 5.76}, "thermal_conductivity": {"method": "Calculated by the harmonic theory of Allen and Feldman, in r²SCAN+rVV10 without spin, by our plane-wave PAW DFT code. That relaxed the cell's atoms again at its volume, to 0.003 eV/Å, and found its force constants by perturbation theory, at 300 eV and Γ. They were interpolated to 4×4×4 wavevectors, with the long-ranged forces of the Born charges. A mode's diffusivity sums its couplings to the others by the heat flux, and we gave that sum's delta function a Gaussian's standard deviation of 0.26 meV, which is four spacings of the lower half of the modes. The modes have Bose–Einstein statistics, and the structure is frozen at every temperature. Anharmonicity, the long free paths of sound waves, any electrons' heat and a film's interfaces are left out.", "known_error": "It usually reads low, and it failed its check on changes. For about 35 chalcogenide glasses and films at room temperature, it gave a median of about 0.75 of the measured value, and 0.6 to 1.15 for eight in ten. Most bulk selenides read about 0.7, as did Ge₂Sb₂Te₅, the best-measured film, while one laboratory's films and two Te-rich glasses mostly read high. It followed the changes among bulk Ge–Ga–Se glasses, but among like tellurides it did worse than assuming none. Other temperatures are unchecked, and many such glasses soften or crystallise below 600 K.", "cautions": ["Some of these results are doubtful; see the notes after them."], "at_300_k_w_per_m_k": 0.148, "along_x_y_and_z_at_300_k_w_per_m_k": [0.151, 0.136, 0.158], "by_temperature_w_per_m_k": {"100 K": 0.139, "150 K": 0.145, "200 K": 0.147, "250 K": 0.148, "300 K": 0.148, "400 K": 0.149, "500 K": 0.149, "600 K": 0.149}, "notes_on_the_results": {"cautions": ["In this cell, some interpolated modes away from Γ are imaginary, and are left out."]}}, "dielectric_response": {"method": "Perturbation theory in r²SCAN+rVV10 by our DFT code, on one shifted k-point, with the ions' part from the harmonic modes at Γ. One soft mode can dominate that part in a cell.", "known_error": "These weren't checked against measurements, and defect levels in a quenched cell's gap can inflate them. In 99 chalcogenide cells the electronic constant was a median 6% above that of a method in VASP, and the static one 9%. In this cell, the program warned that the k-points may be too few for this response.", "electronic_dielectric_constant": 20.5, "static_dielectric_constant": 63.3, "mean_born_charges_e": {"In": 3.27, "Te": -0.53}}, "run_times": ["r²SCAN+rVV10 relaxation, perturbation theory with a field and Allen–Feldman sums in our DFT code (100 atoms): 3,174 s on 16 vCPUs (AMD EPYC)."]}